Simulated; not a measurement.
{"formula": "C16H20Co3N14O12", "space_group": "P-1", "property": "Bader charges", "method": {"name": "r²SCAN+rVV10, with Bader's analysis of the density", "program": "our DFT code", "known_error": "In our tests on over 100 crystals, our DFT code's and VASP's mean charges of an element differed by 0.01 e in the median, and by about 0.3 e at most, in perchlorates, where our DFT code's match a calculation with all the electrons."}, "notes": ["Sites are numbered by element in the order of the structure's list, and are given only where an element's atoms differ by 0.05 e or more.", "A Bader charge is not an oxidation state: in a salt it's usually smaller, and in an alloy it also counts how the atoms share the space.", "Our own script averages the atoms' charges, and gives any maximum of the density on a bond between two like atoms of a non-metal or metalloid to those atoms.", "The remaining notes are on the crystal's structure and ground state.", "r²SCAN makes azides too stable beside N₂. So an azide can seem stable though the real one would release energy by giving off N₂.", "Without a U, the gap in r²SCAN+rVV10 of a compound with moments on an open d shell can be several times too narrow.", "r²SCAN+rVV10 can choose the wrong magnetic order, or give one to a crystal that really has none."], "caution": "Some of these results are doubtful; see the notes after them.", "values": {"mean_charges_e": null}, "structure": {"cell": {"a": 8.348, "b": 8.762, "c": 9.898, "alpha": 105.59, "beta": 112.79, "gamma": 94.14}, "sites": [["Co", "1a", 0, 0, 0], ["Co", "2i", 0.0063, 0.0506, 0.6671], ["C", "2i", 0.1834, 0.3051, 0.9873], ["C", "2i", 0.2479, 0.8735, 0.8506], ["C", "2i", 0.2818, 0.4773, 0.0541], ["C", "2i", 0.3073, 0.5447, 0.9509], ["C", "2i", 0.3454, 0.5723, 0.2088], ["C", "2i", 0.3904, 0.7689, 0.8789], ["C", "2i", 0.432, 0.7313, 0.2547], ["C", "2i", 0.4547, 0.7922, 0.1475], ["O", "2i", 0.0259, 0.4522, 0.2815], ["O", "2i", 0.114, 0.2509, 0.0623], ["O", "2i", 0.1533, 0.7838, 0.4034], ["O", "2i", 0.1788, 0.2297, 0.8583], ["O", "2i", 0.1826, 0.89, 0.7191], ["O", "2i", 0.2168, 0.9377, 0.9647], ["N", "2i", 0.1359, 0.0277, 0.2301], ["N", "2i", 0.1562, 0.1186, 0.5501], ["N", "2i", 0.1862, 0.2561, 0.5567], ["N", "2i", 0.2195, 0.3898, 0.5648], ["N", "2i", 0.291, 0.0893, 0.2935], ["N", "2i", 0.3908, 0.6984, 0.9976], ["N", "2i", 0.4389, 0.1484, 0.3515], ["H", "2i", 0.0617, 0.3803, 0.2084], ["H", "2i", 0.0778, 0.425, 0.3767], ["H", "2i", 0.1028, 0.6672, 0.3572], ["H", "2i", 0.2041, 0.8083, 0.5151], ["H", "2i", 0.2591, 0.4784, 0.8293], ["H", "2i", 0.3292, 0.523, 0.293], ["H", "2i", 0.3638, 0.672, 0.773], ["H", "2i", 0.4823, 0.8083, 0.3737], ["H", "2i", 0.4761, 0.0861, 0.8221], ["H", "2i", 0.5204, 0.8447, 0.9191]], "relaxed_in": "r²SCAN+rVV10", "starting_structure": "a measured one from the Crystallography Open Database"}, "ground_state": {"method": "r²SCAN+rVV10", "program": "our DFT code", "energy_above_hull_meV_per_atom": 257, "magnetic_order": "ferromagnetic", "kind_of_order_is_decided_in_this_method": false}, "notes_on_the_results": {"notes": ["A run for this analysis departs from the ground state's: a moment differs by 1.59 μB. So one of the two isn't converged, or they are in different states. For that reason its figures, which follow, don't count as the crystal's values.", "Bader charges, in e, as each element's mean: Co +1.39, C +0.61, O −1.25, N −0.39 and H +0.33.", "Where an element's atoms differ, their charges by site are: Co1 +1.33, Co2 +1.41, C1 +1.76, C2 +1.78, C3 +0.02, C4 +0.49, C5 −0.01, C6 +0.28, C7 +0.07, C8 +0.48, N1 −0.42, N2 −0.39, N3 −0.22, N4 −0.14, N5 −0.20, N6 −1.35, N7 −0.04, H1 +0.62, H2 +0.61, H3 +0.64, H4 +0.63, H5 +0.19, H6 +0.12, H7 +0.12, H8 +0.14, H9 +0.15 and H10 +0.11.", "The atoms' regions have mean volumes, in Å³, of: Co 9.2, C 8.4, O 15.7, N 13.3 and H 4.0. They leave out 2% of the cell, where the density is under 0.001 electrons per bohr³.", "The remaining notes are on the crystal's structure and ground state.", "Its volume ends 6% smaller than in the measured structure from which it began. The calculation leaves out thermal and zero-point expansion.", "The magnetic order is undecided, since the lowest states are too close to rank with confidence."]}, "run_times": {"this_property": ["Our DFT code, r²SCAN+rVV10 single point with Bader charges, with its SCF unconverged (65 atoms, 96 k-points, spin-polarised): 11 min on 16 vCPUs (AMD EPYC).", "Our DFT code, r²SCAN+rVV10 single point with Bader charges (65 atoms, 96 k-points, spin-polarised): 38 min on 32 vCPUs (AMD EPYC).", "Together these used 23 vCPU-hours."]}}